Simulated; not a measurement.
{"formula": "ZrSi2", "space_group": "Cmcm", "property": "the elastic constants, and the bulk, shear and Young's moduli", "method": {"name": "small strains, starting from the crystal as relaxed in r²SCAN+rVV10", "program": "our DFT code", "run_in": "r²SCAN+rVV10", "as_run": ["Our DFT code strained the relaxed crystal, in r²SCAN+rVV10."], "in_general": "The cell is strained slightly along each independent direction, its atoms are relaxed, and the elastic constants are read from the stresses, in the ground state's own method and magnetic order. The moduli are Hill's means for a dense polycrystal at 0 K. They say how a perfect crystal gives at first, and nothing of when it yields or breaks. Our DFT code, VASP or ABINIT gives the forces and stresses, and our own scripts fit the constants to them. Outside our DFT code they also relax the atoms, and they correct VASP's stress for its cutoff."}, "notes": ["Our DFT code strained the relaxed crystal, in r²SCAN+rVV10."], "values": {"bulk_modulus_in_GPa": 133, "shear_modulus_in_GPa": 103, "Young's_modulus_in_GPa": 245}, "structure": {"cell": {"a": 3.681, "b": 14.812, "c": 3.662}, "sites": [["Zr", "4c", 0, 0.1057, 0.25], ["Si", "4c", 0, 0.4481, 0.25], ["Si", "4c", 0, 0.7498, 0.25]], "relaxed_in": "r²SCAN+rVV10", "starting_structure": "a measured one from the Crystallography Open Database"}, "notes_on_the_results": {"notes": ["Elastic constants in GPa (atoms relaxed under strains of about 2%, x along a and y in the plane of a and b): C₁₁ = 253, C₁₂ = 79.3, C₁₃ = 89.7, C₂₂ = 191, C₂₃ = 68.8, C₃₃ = 302, C₄₄ = 112, C₅₅ = 128, C₆₆ = 117.", "A polycrystal, by Hill's mean: bulk modulus 133 GPa, shear modulus 103 GPa, Young's modulus 245 GPa, Poisson's ratio 0.19."]}, "run_times": {"this_calculation": ["Our DFT code, r²SCAN+rVV10 relaxation in a fixed cell for the elastic constants, 6 runs (6 atoms, 6,156 k-points): from 72 s (4 steps) to 2.6 min (6 steps) on 16 vCPUs, summing to 12 min."]}}